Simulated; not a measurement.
{"formula": "Ca2Sb2O5", "space_group": "Pnma", "property": "Mössbauer parameters", "of": {"nucleus": "121Sb"}, "method": {"name": "r²SCAN", "program": "dft", "known_error": "In our tests its isomer shifts missed 16 measured ones by 0.5 mm/s on average, and its quadrupole couplings missed 83 measured ones of various elements, three of them Sb's, by 10% in the median."}, "notes": ["The parameters are for atoms at rest. Velocities are for the γ ray of 37.13 keV. The coupling is eQVzz, for the ground level's tabulated quadrupole moment Q of −543 mb (Stone, IAEA, INDC(NDS)-0833, 2021). A site's number counts its element's sites in the structure's order.", "The isomer shift is against InSb, from the density at the nucleus by a straight line that is fitted to the measured shifts of 16 sites. In our tests that line put InSb itself at +0.47 mm/s, and not at zero. How well it ranks similar crystals hasn't been tested.", "Spin–orbit coupling is left out, which can move the gradients at and beside Sb. In our tests it moved some heavy elements' by next to nothing, and Bi's in Bi₂Se₃ by over half.", "The remaining notes are on the crystal's structure and ground state.", "The gap in r²SCAN is typically 20 to 30% too narrow, by our tests."], "structure": {"cell": {"a": 14.02, "b": 5.799, "c": 7.245}, "sites": [["Ca", "4c", 0.0532, 0.25, 0.1239], ["Ca", "4c", 0.0635, 0.25, 0.6267], ["Sb", "4c", 0.3154, 0.25, 0.3706], ["Sb", "4c", 0.322, 0.25, 0.8841], ["O", "4c", 0.2667, 0.25, 0.6297], ["O", "8d", 0.0825, 0.5094, 0.3688], ["O", "8d", 0.0885, 0.5098, 0.881]], "relaxed_in": "r²SCAN", "starting_structure": "a guess, made by putting other elements into another crystal's structure, and relaxing or resizing it with learned potentials"}, "values": {"sites": {"Sb1": {"isomer_shift_mm_per_s": -1.32, "quadrupole_coupling_mm_per_s": 15.05, "Vzz_1e21_V_per_m2": -34.3, "asymmetry": 0.32, "Vzz_axis": "at 52° to its shortest bond (to O)"}, "Sb2": {"isomer_shift_mm_per_s": -1.2, "quadrupole_coupling_mm_per_s": 14.84, "Vzz_1e21_V_per_m2": -33.8, "asymmetry": 0.35, "Vzz_axis": "at 53° to its shortest bond (to O)"}}, "mean_isomer_shift_mm_per_s": -1.26}, "ground_state": {"method": "r²SCAN", "program": "dft", "energy_above_hull_meV_per_atom": 0, "magnetic_order": "none"}, "notes_on_the_results": {"notes": ["By Löwdin's projections, Sb1's valence shell holds 1.57 s and 2.09 p electrons, of which the p orbital along the axis of Vzz holds 0.90 electrons, and the two across it 0.59 each on average; Sb2's valence shell holds 1.57 s and 2.09 p electrons, of which the p orbital along the axis of Vzz holds 0.90 electrons, and the two across it 0.59 each on average. These counts move charge from anions to cations, so they compare only between sites with like neighbours, and to about 0.03 electron. In our tests such counts followed large changes of a gradient, but not always those of about 10%. In a few test crystals an s electron was worth about −19 mm/s of shift, and a p electron +1."]}, "run_times": {"this_property": ["r²SCAN single point with electric field gradients (36 atoms, 64 k-points): 16 s on 16 vCPUs (AMD EPYC).", "r²SCAN single point (36 atoms, 64 k-points): 28 s on 16 vCPUs (AMD EPYC).", "Together these used 12 vCPU-minutes."]}}